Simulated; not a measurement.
{"series": "Co(CO)2(NO)* → Co(CO)2* + NO*, on the clean faces of conductors", "what_changes": "the face", "about": "These values are gathered from the members' own records, and the series may have further members that aren't given here. A pair of members is compared in the methods that have both. The methods disagree on it if two put it in opposite orders, each by more than any stated margin, and it's otherwise too close to tell if one is within that margin. Signs are counted likewise. A percentage is null where the mean size is within the margin. Agreement between methods doesn't show that they're right.", "quantities": [{"quantity": "the reaction's energy, in eV", "methods_and_checks": ["Plane-wave PAW DFT. rev-vdW-DF2 made the structures and vibrations, from starts that learned potentials proposed, and r²SCAN+rVV10, optB88-vdW and RPBE are single points on those structures. optB88-vdW is close kin to rev-vdW-DF2, so their agreement shows little, and RPBE has no dispersion, so it binds large fragments too weakly. A star marks what is adsorbed. Each fragment is alone in its cell on a clean face, where a film that grows is crowded and rough. Energies are electronic, with no zero-point energy unless they say so. Against 9 binding energies of H, O and small molecules on Ru, Rh and Ir, derived from measurements, the mean absolute error was 0.33 eV (29% of the mean size) in rev-vdW-DF2, 0.49 (43%) in r²SCAN+rVV10, 0.33 (29%) in optB88-vdW and 0.29 (25%) in RPBE. In rev-vdW-DF2, all of them were too strong. RPBE's error is mostly that of NH₃ and two alkanes, which it binds too weakly or not at all. In rev-vdW-DF2, 7 differences between them of over 0.2 eV (0.61 on average) were 25% off, and 100% had the right sign. So rev-vdW-DF2 missed our pass mark (0.2 eV and 25%, with differences under 50% off and 85% right in sign). Trends between faces are barely tested. No measured case had a halogen, a precursor or a large ligand, or was on Mo or a compound. In all 26 whole reactions that were checked against tabulated enthalpies (of metal halides, carbonyls and RuO₄), all four methods put the way from the gaseous precursor to the film too far uphill, by a mean 1.6 to 1.9 eV a molecule (47% to 57% of the mean size). Their spread doesn't show this error, and how it's shared among the steps is unknown."], "members": [{"member": "Co(0001)", "note": "Co(CO)2(NO)* has a ligand that touches its Co only by another atom than the usual N, which is 2.62 Å away.", "rev-vdW-DF2": -0.17, "optB88-vdW": -0.17, "RPBE": -0.38}, {"member": "CoAl(110)", "note": "Co(CO)2* has a ligand that touches its Co only by another atom than the usual C, which is 2.47 Å away. Co(CO)2* has a moment, but r²SCAN+rVV10 would make the whole slab a magnet. So that method ran without spin, and its energy includes rev-vdW-DF2's change with spin, of -0.15 eV.", "rev-vdW-DF2": -0.12, "optB88-vdW": -0.05, "RPBE": 0.07}, {"member": "CoSi(100)", "rev-vdW-DF2": -0.02, "r²SCAN+rVV10": -0.02, "optB88-vdW": -0.01, "RPBE": -0.14}, {"member": "CoSi₂(110)", "rev-vdW-DF2": -0.04, "r²SCAN+rVV10": -0.02, "optB88-vdW": -0.02, "RPBE": -0.55}]}, {"quantity": "the barrier, as the rise from the reactants to the highest of them, the top and the products, in eV", "methods_and_checks": ["Plane-wave PAW DFT. rev-vdW-DF2 made the structures and vibrations, from starts that learned potentials proposed, and r²SCAN+rVV10, optB88-vdW and RPBE are single points on those structures. optB88-vdW is close kin to rev-vdW-DF2, so their agreement shows little, and RPBE has no dispersion, so it binds large fragments too weakly. A star marks what is adsorbed. Each fragment is alone in its cell on a clean face, where a film that grows is crowded and rough. Energies are electronic, with no zero-point energy unless they say so. Against 15 barriers of small molecules on Ru, Rh, Ir and NiAl, derived from measurements (three are those of functionals that match molecular beams, one of them RPBE), the mean absolute error was 0.41 eV (46% of the mean size) in rev-vdW-DF2, 0.50 (55%) in r²SCAN+rVV10, 0.35 (39%) in optB88-vdW and 0.16 (18%) in RPBE. On average rev-vdW-DF2 put the 7 from the gas 0.56 eV (77%) too low, the 5 splittings on the surface 0.29 eV (31%) too low and the 3 recombinations 0.28 eV (22%) too high. In rev-vdW-DF2, 29 differences between them of over 0.2 eV (0.87 on average) were 58% off, and 86% had the right sign. So rev-vdW-DF2 missed our pass mark (0.2 eV and 25%, with differences under 50% off and 85% right in sign). RPBE met it. Trends between faces are barely tested. No measured case had a halogen, a precursor or a large ligand, or was on Mo or a silicide. In all 26 whole reactions that were checked against tabulated enthalpies (of metal halides, carbonyls and RuO₄), all four methods put the way from the gaseous precursor to the film too far uphill, by a mean 1.6 to 1.9 eV a molecule (47% to 57% of the mean size). Their spread doesn't show this error, and how it's shared among the steps is unknown."], "members": [{"member": "Co(0001)", "note": "Co(CO)2(NO)* has a ligand that touches its Co only by another atom than the usual N, which is 2.62 Å away.", "rev-vdW-DF2": 0.06, "optB88-vdW": 0.08, "RPBE": 0.03}, {"member": "CoAl(110)", "note": "Co(CO)2* has a ligand that touches its Co only by another atom than the usual C, which is 2.47 Å away. Co(CO)2* has a moment, but r²SCAN+rVV10 would make the whole slab a magnet. So that method ran without spin, and its energy includes rev-vdW-DF2's change with spin, of -0.15 eV. The top has a moment, but r²SCAN+rVV10 would make the whole slab a magnet. So that method ran without spin, and its energy includes rev-vdW-DF2's change with spin, of -0.01 eV.", "rev-vdW-DF2": 0.89, "r²SCAN+rVV10": 0.82, "optB88-vdW": 0.89, "RPBE": 0.99}, {"member": "CoSi(100)", "note": "In DFT a rough band between a minimum of the reactants and one of the products showed no saddle above both, so the top is the highest minimum on it.", "rev-vdW-DF2": 0.24, "r²SCAN+rVV10": 0.23, "optB88-vdW": 0.24, "RPBE": 0.18}, {"member": "CoSi₂(110)", "rev-vdW-DF2": 0.59, "r²SCAN+rVV10": 0.72, "optB88-vdW": 0.63, "RPBE": 0.18}]}]}